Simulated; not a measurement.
{"formula": "Ba8Rh2Pd", "space_group": "C2/m", "property": "Bader charges", "method": {"name": "r²SCAN, with Bader's analysis of the density", "program": "our DFT code", "known_error": "In our tests on over 100 crystals, our DFT code's and VASP's mean charges of an element differed by 0.01 e in the median, and by about 0.3 e at most, in perchlorates, where our DFT code's match a calculation with all the electrons."}, "notes": ["Sites are numbered by element in the order of the structure's list, and are given only where an element's atoms differ by 0.05 e or more.", "A Bader charge is not an oxidation state: in a salt it's usually smaller, and in an alloy it also counts how the atoms share the space.", "Our own script averages the atoms' charges, and gives any maximum of the density on a bond between two like atoms of a non-metal or metalloid to those atoms.", "Electrons between the atoms, as in an electride, count as an atom's unless the density has a maximum there."], "structure": {"cell": {"a": 15.312, "b": 9.125, "c": 7.699, "beta": 106.89}, "sites": [["Ba", "4i", 0.1307, 0, 0.7499], ["Ba", "4i", 0.3754, 0, 0.2663], ["Ba", "8j", 0.1337, 0.2377, 0.266], ["Rh", "4i", 0.268, 0, 0.495], ["Pd", "2a", 0, 0, 0]], "relaxed_in": "r²SCAN", "starting_structure": "a calculated one from the Alexandria database"}, "values": {"mean_charges_e": {"Ba": 0.76, "Rh": -1.81, "Pd": -1.61}, "charges_of_unlike_sites_e": {"Ba1": 0.72, "Ba2": 0.56, "Ba3": 0.88}, "mean_basin_volumes_Å3": {"Ba": 44.9, "Rh": 42.5, "Pd": 46.3}, "electrons_outside_the_atoms_per_formula_unit": 0.82}, "ground_state": {"method": "r²SCAN", "program": "our DFT code", "energy_above_hull_meV_per_atom": 43, "magnetic_order": "none"}, "notes_on_the_results": {"notes": ["The density has maxima away from the nuclei, whose 0.82 electrons per formula unit belong to no atom.", "The basins leave out 5% of the cell, where the density is under 0.001 electrons per bohr³ or belongs to no atom."]}, "run_times": {"this_property": ["Our DFT code, r²SCAN single point with Bader charges (11 atoms, 168 k-points): 30 s on 16 vCPUs (AMD EPYC)."]}}